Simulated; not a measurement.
{"formula": "Sm2Cu(SO4)2(TeO3)2", "space_group": "P-1", "property": "relaxed structure and formation energy", "method": {"name": "r²SCAN", "program": "our DFT code", "known_error": "On compounds of trivalent lanthanides with 4f in the core in our tests, it missed measured volumes by 1.5% and five formation enthalpies by 0.1 eV per atom on average. Its competing phases and elements may have used one too. Put on one zero, their energies agreed within 0.13 meV per atom in nine of ten, but about one magnetic run in fifty ended in another state."}, "notes": ["A learned potential took the relaxation's first steps, and DFT finished it. No distortion of lower symmetry was looked for, except any that an order of spins or orbitals brings, so the crystal may be unstable against one.", "The values with spin–orbit coupling rest on a further run, with no atom moved and the spins started along c. All the others leave it out.", "The hull is built from a list of measured and predicted phases of these elements, in the same method. Most of those were relaxed by a learned potential and then loosely by DFT, which in a few left the potential's cell as it was.", "A label such as O1 counts that element's sites, in the structure's order.", "Our list of phases has no other structure of this formula, so none was compared.", "Sm is calculated as trivalent, with its 4f electrons held in the core, so their moment and levels are left out. Its PAW file is pslibrary's, regenerated with an added f projector that was set by agreement with VASP.", "Its gap is called direct or indirect in the zone of the magnetic cell, which is twice as large as the crystal's primitive cell and folds its bands.", "Its values with spin–orbit coupling are our DFT code's without it, plus the changes that VASP finds in r²SCAN, since our DFT code can't add it with our PAW files that hold 4f electrons in the core.", "r²SCAN can choose the wrong magnetic order, or give one to a crystal that really has none."], "caution": "Some of these results are doubtful; see the notes after them.", "structure": {"cell": {"a": 5.207, "b": 7.946, "c": 8.245, "alpha": 62.16, "beta": 74.19, "gamma": 85.52}, "sites": [["Sm", "2i", 0.0672, 0.2492, 0.5204], ["Cu", "1a", 0, 0, 0], ["Te", "2i", 0.4917, 0.731, 0.1492], ["S", "2i", 0.2547, 0.7448, 0.7541], ["O", "2i", 0.1371, 0.7446, 0.9362], ["O", "2i", 0.149, 0.5834, 0.7435], ["O", "2i", 0.1781, 0.9179, 0.5963], ["O", "2i", 0.2541, 0.928, 0.1521], ["O", "2i", 0.2606, 0.5621, 0.3845], ["O", "2i", 0.2708, 0.1851, 0.7627], ["O", "2i", 0.4522, 0.2594, 0.2816]], "relaxed_in": "r²SCAN", "before_relaxation": {"source": "a measured one from the Crystallography Open Database", "space_group": "P-1", "cell": {"a": 5.214, "b": 7.935, "c": 8.238, "alpha": 62.41, "beta": 73.98, "gamma": 85.42}, "sites": [["Sm", "2i", 0.0734, 0.2498, 0.5189], ["Cu", "1a", 0, 0, 0], ["Te", "2i", 0.4899, 0.7316, 0.1512], ["S", "2i", 0.2497, 0.7458, 0.756], ["O", "2i", 0.1312, 0.7487, 0.9362], ["O", "2i", 0.1408, 0.5842, 0.7473], ["O", "2i", 0.1788, 0.9181, 0.5964], ["O", "2i", 0.2525, 0.9278, 0.153], ["O", "2i", 0.2608, 0.5637, 0.3854], ["O", "2i", 0.2715, 0.1859, 0.7624], ["O", "2i", 0.4587, 0.2626, 0.2777]]}}, "values": {"formation_energy_eV_per_atom": -1.979, "energy_above_hull_meV_per_atom": 0, "band_gap_eV": 1.73, "gap_is_direct": true, "least_direct_gap_eV": 1.73, "density_g_per_cm3": 5.2, "volume_Å3_per_atom": 13.8, "magnetic_order_without_4f_moments": "antiferromagnetic", "kind_of_order_is_decided_in_this_method": true, "net_moment_without_4f_moments_μB_per_formula_unit": 0.0, "formation_energy_with_spin_orbit_eV_per_atom": -1.972, "band_gap_with_spin_orbit_eV": 1.73, "dimensions_of_bonding": 3, "is_polar": false, "nearest_neighbours_Å": {"S–O": 1.46, "Te–O": 1.89, "Cu–O": 1.94, "Sm–O": 2.34}, "neighbours": {"Sm": "8 O at 2.34 to 2.54 Å", "Cu": "6 O (2 at 1.94, 2 at 2.03 and 2 at 2.34 Å) [CuO₆ octahedron, uneven bonds]", "Te": "3 O (2 at 1.89 and 1 at 1.92 Å) [TeO₃ trigonal pyramid]", "S": "4 O at 1.46 to 1.51 Å", "O1": "1 S at 1.46 Å and 1 Cu at 2.34 Å (S–O–Cu 130°)", "O2 and O7": "1 S at 1.47 to 1.48 Å and 1 Sm at 2.37 to 2.48 Å", "O3": "1 S at 1.51 Å and 2 Sm at 2.46 and 2.54 Å", "O4 and O6": "1 Te at 1.89 to 1.92 Å, 1 Cu at 1.94 to 2.03 Å (Te–O–Cu 106 to 119°) and 1 Sm at 2.34 to 2.53 Å", "O5": "1 Te at 1.89 Å and 2 Sm at 2.37 and 2.40 Å"}, "shortest_distances_of_other_pairs_Å": {"Sm–Cu": 3.42, "Sm–Sm": 3.86}, "lowest_mixture_of_other_formulas": [{"formula": "Sm2Te4SO14", "space_group": "P-1", "share_of_atoms": 0.5, "formation_energy_eV_per_atom": -1.91, "structure_is_by_analogy": true}, {"formula": "Sm2(SO4)3", "space_group": "C2/c", "share_of_atoms": 0.405, "formation_energy_eV_per_atom": -2.319, "structure_is_from": "the Materials Project"}, {"formula": "CuO", "space_group": "C2/c", "share_of_atoms": 0.095, "formation_energy_eV_per_atom": -0.771, "structure_is_from": "the Materials Project"}], "energy_above_that_mixture_meV_per_atom": -12}, "measured": ["Measured at 298 K: a = 5.214 Å, b = 7.935 Å, c = 8.238 Å, α = 62.41°, β = 73.98° and γ = 85.42° (Lin et al., Chemistry of Materials, 2014; COD 4001910). The relaxed volume is the same. In the measured cell, the relaxed fractional coordinates put every atom within 0.05 Å of its measured place.", "Measured: volume 13.80 Å³/atom (298 K, diffraction)."], "notes_on_the_results": {"notes": ["Through its 8 O, Sm shares edges with 2 Sm, 1 Cu, 1 Te and 1 S, and corners with 2 Te and 2 S. Through its 6 O, Cu shares edges with 2 Sm, and corners with 4 Te and 2 S. Through its 3 O, Te shares an edge with 1 Sm, and corners with 2 Sm and 2 Cu. Through its 4 O, S shares an edge with 1 Sm, and corners with 2 Sm and 1 Cu.", "The formation energy is relative to rhombohedral Sm, fcc Cu, trigonal Te, orthorhombic S₈ and O₂ molecules.", "The relaxed crystal is itself among the listed phases, and the Materials Project or the COD lists a sample in its space group.", "Holding 4f in the core leaves false steps in formation energy from one lanthanide to the next. In our tests against measurement, and relative to La₂O₃, the sesquioxides in plain r²SCAN are bound too weakly by 0.4 eV for each Pr, 0.25 for Nd and 0.1 for Sm, and too strongly by up to 0.1 for Tb to Er and 0.2 for Tm. Gd's and Lu's, with 4f in the valence, are 0.15 and 0.2 too weak on that scale. The steps are smaller in alloys. The energy above the hull mostly cancels these steps. r²SCAN binds monovalent Cu in oxides too weakly against divalent Cu and the metal, by about 0.1 eV for each Cu atom in our test against measurement. So it makes Cu₂O unstable against CuO and Cu, though the real one is stable. A frozen 4f shell overstates the lanthanides' contraction. In our r²SCAN tests against measured cells, insulators' volumes were typically 2% too large with Pr or Nd and 1 to 2% too small with Dy to Tm, against 0.5% too large with Y, La or Lu. Sm's empty 4f level may really lie below the conduction band, and narrow the gap.", "In VASP's r²SCAN, the gap with spin–orbit coupling is 1.71 eV, against 1.72 eV without it.", "Without a U, the gap in r²SCAN of a compound with moments on an open d shell can be several times too narrow."]}, "run_times": {"relaxation_and_ground_state": ["The learned potential PET-OMat, first guess at the structure, which DFT may not use (21 atoms): 10 s on 4 vCPUs (Intel Xeon).", "Our DFT code, r²SCAN single point, 17 runs (spin-polarised): from 9 s (21 atoms, 48 k-points, light settings) to 58 s (42 atoms, 80 k-points) on 16 vCPUs (AMD EPYC), summing to 5.6 min.", "Our DFT code, r²SCAN single point (21 atoms, 45 k-points, light settings): 10 s on 4 vCPUs (AMD EPYC).", "Our DFT code, r²SCAN relaxation (21 atoms, 45 k-points, spin-polarised, 6 steps): 32 s on 16 vCPUs (AMD EPYC).", "Our DFT code, r²SCAN single point with band energies, 2 runs (42 atoms, 80 k-points, spin-polarised): 85 s (bands at 46 k-points) and 2.6 min (bands at 93 k-points) on 16 vCPUs (AMD EPYC)."]}}